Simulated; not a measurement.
{"formula": "Cs2AgICl6", "space_group": "I4/mmm", "property": "refractive index and optical absorption", "method": {"name": "r²SCAN+rVV10 by independent particles, moved to HSE06's gap, without excitons, local fields, phonons or spin–orbit coupling", "program": "dft", "known_error": "In our test on PbTe, whose gap spin–orbit coupling nearly closes, this method falsely made it a solar cell of 28% efficiency."}, "notes": ["The onsets share the error of HSE06's gap. In our tests on 80 compounds of Cu or Ag, HSE06 missed the measured gap by 0.35 eV on average, and was usually too narrow.", "Coordinates of k are in the reciprocal axes of the conventional cell.", "The remaining notes are on the crystal's structure and ground state.", "The ground state's two gaps alone don't show whether spin–orbit coupling has inverted the bands.", "r²SCAN+rVV10 puts Cu's and Ag's filled d levels too high, so such a compound's gap is typically 1 to 2 eV too narrow, and can close.", "With spin–orbit coupling a gap in r²SCAN+rVV10 is usually too narrow, unless the bands are inverted, so it needn't be nearer the real one than the gap without."], "caution": "Some of these results are doubtful; see the notes after them.", "structure": {"cell": {"a": 7.782, "c": 10.76}, "sites": [["Cs", "4d", 0, 0.5, 0.25], ["Ag", "2a", 0, 0, 0], ["I", "2b", 0, 0, 0.5], ["Cl", "4e", 0, 0, 0.2659], ["Cl", "8h", 0.2154, 0.2154, 0]], "relaxed_in": "r²SCAN+rVV10", "starting_structure": "a calculated one from the Alexandria database"}, "values": {"refractive_index_at_long_wavelengths": 3.81, "electronic_permittivity": 15.8, "refractive_index_at_589_nm": 0.86, "refractive_index_at_589_nm_by_polarisation": {"across c": 0.06, "along c": 2.47}, "birefringence_at_long_wavelengths": 2.391, "birefringence_at_589_nm": 2.412, "abbe_number": null, "onset_of_direct_absorption_at_1_per_μm_eV": 0.6, "onset_above_band_gap_eV": 0.1, "onset_of_direct_absorption_at_10_per_μm_eV": 0.67, "direct_absorption_at_589_nm_per_μm": null, "efficiency_of_an_ideal_solar_cell_0.5_μm_thick_by_direct_absorption_percent": 13.7}, "ground_state": {"method": "r²SCAN+rVV10", "program": "dft", "energy_above_hull_meV_per_atom": 59, "magnetic_order": "none"}, "notes_on_the_results": {"notes": ["Spin–orbit coupling takes much of HSE06's least direct gap, so this spectrum, which lacks it, may be far from the real one.", "Every transition is moved up by 0.30 eV, which makes the least direct gap 0.60 eV, as in HSE06. The band gap in HSE06 is 0.50 eV, and without phonons nothing is absorbed between the two.", "The transition across r²SCAN+rVV10's least direct gap, at the zone-boundary point k = (0.5, 0.5, 0), is allowed: its Kane energy 2|p|²/m is 2.07 eV, as a mean over polarisations (3.1 across c and 0.00 along c).", "Some polarisation reaches 1 per μm at 0.60 eV, and at 2.53 eV all of them do, a spread of 1.93 eV. By axis, it is first reached at 0.60 eV across c and 2.53 eV along c.", "Up to 8 eV, the mean ε₂, smoothed by 0.1 eV, has peaks of 22 at 0.9 eV, 2.3 at 2.9 eV, 5.4 at 3.9 eV and 0.51 at 6.0 eV.", "Light of 589 nm lies above the direct gap, so the index there is the real part of a complex one, which we haven't tested and which can change fast with the wavelength. The mean index rises by 0.1440 from 656 to 486 nm, for an Abbe number of -1.0, which doesn't count, since the crystal absorbs at or near those wavelengths.", "The mean indices, the absorption, its onsets and the efficiency are from n and k averaged over the three principal polarisations, whose permittivities are the eigenvalues of the complex tensor. The electronic permittivity is the mean of those eigenvalues in the static limit, and so needn't be the mean index squared. At 589 nm the three polarisations have indices of 0.06, 0.06 and 2.47, and coefficients 4πk/λ of 40, 40 and 0.26 per μm. Where the polarisations differ much, a real film or powder can be far from their mean, depending on its grains' size and orientation. For the first and second polarisations, ε₁ is negative, and a flat face would reflect 95% of the light, so the coefficient says how fast light dies away inside the crystal, and not how much of a beam is absorbed. No mean absorption is given at that wavelength, since at least one polarisation both absorbs and has a negative ε₁, with a reflectance of over 90%, so its coefficient is no fair measure of its absorption. Strong transitions at lower photon energies push at least one polarisation's ε₁ near or below zero there. Local fields and those transitions' lifetimes would move and weaken that resonance, so the values at this wavelength are only rough.", "Sunlight (AM1.5G) offers 66.7 mA/cm² above the band gap of 0.50 eV, of which a film 500 nm thick on a mirror, with no reflection at its front, absorbs 62.2 by direct transitions. With only the radiative loss of a perfect absorber with that gap, a film's efficiency would be 13.7%. That is as uncertain as the absorption near the edge.", "Part of the solar current comes from photon energies at which a polarisation has a negative ε₁, and a flat face would reflect over 90% of its light. Leaving those k out would lower the efficiency from 13.7 to 11.8%.", "The shift exceeds the gap that it corrects, so the strength of the absorption near the edge is uncertain. Local fields, which are strong in a molecule or a molecular ion, would lower the index most along its bonds, and can halve the birefringence. If p, d or f levels of I form a band edge, spin–orbit coupling mixes them, which can shrink the spread between polarisations.", "Where absorption is strong near so narrow a direct gap, a small error in that gap changes the index greatly, even at long wavelengths. So the index, the permittivity and any birefringence may be far off.", "Spin–orbit coupling, which is left out, narrows the least direct gap by 0.25 eV, and may move the onsets by as much. A solar cell's efficiency could be far from this one.", "Spin–orbit coupling may invert these bands, which would make this spectrum's edge false."]}, "run_times": {"this_property": ["HSE06 single point with band energies, 2 runs (10 atoms, 75 k-points): 36 s (bands at 5 k-points) and 37 s (bands at 4 k-points) on 16 vCPUs (Intel Xeon).", "HSE06 single point (10 atoms, 75 k-points): 27 s on 16 vCPUs (Intel Xeon).", "r²SCAN+rVV10 single point with independent-particle optics (10 atoms, 5×5×5 k-mesh, 105 bands, k·p interpolation between the k-points): 55 s on 4 vCPUs (Intel Xeon).", "r²SCAN+rVV10 single point with independent-particle optics (10 atoms, 5×5×5 k-mesh, 1 k-point for the optics, 14 empty bands): 29 s on 4 vCPUs (Intel Xeon).", "Together these used 32 vCPU-minutes."]}}